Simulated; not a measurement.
{"property": "core-level binding energies and their shifts (XPS)", "surface": "bare cubic TaN(100), distorted", "species": "InMe3 (trimethylindium), after a reaction on the surface. It is split into CH3In (bonded to the surface's Ta) and 2 × CH3 (bonded to the surface's Ta). Within the adsorbate 2 In–C bonds opened.", "series": ["Core levels of the products of the adsorption of the compounds MMe3 on bare cubic TaN(100), distorted, changing the central atom M", "Core levels of the products of the adsorption of InMe3 on the bare (100) faces of cubic nitrides and carbides, changing the compound"], "slab": "The slab was cut from the bulk crystal, with 3 atomic layers. The lowest is held at the bulk's places. The best arrangements from annealing with the learned potential PET-MAD-S were at most 0.01 eV lower in DFT. Here its cell has 48 Ta, 48 N, In, 3 C and 9 H in all, on 1.54 nm², which makes 0.65 of the added species per nm². Real cubic TaN has vacancies. This perfect, thin slab distorts, which lifts one top N in four and lowers the energy by about 0.17 eV for each top Ta. That pattern is this cell's, not a measured one, and an adsorbate can change it. The clean face is metastable, as a rearranged form of a slab of 64 atoms lies about 0.9 eV lower in r²SCAN+rVV10.", "definition": "A binding energy is the energy that takes one electron out of that atom's core shell, with the other electrons relaxed and the nuclei held, as in the main line of an X-ray photoelectron spectrum (XPS). It counts from the Fermi level. For a shift from a gas, the clean face's work function is added. A shift is this line less the other, so that a positive one is a higher binding energy. Its initial-state part is the change in the depth of the shell's Kohn–Sham level without a hole, and its final-state part is the rest, which is negative where the hole is better screened. Satellites, multiplets and vibrations are left out.", "method": "Plane-wave PAW DFT in VASP 6.6.1, in r²SCAN, RPBE and PBEsol, all on that one structure, with a cutoff of 450 eV, real-space projectors, Gaussian smearing of 0.15 eV, a Γ-centred 3×3 mesh, and the Coulomb kernel cut off across the vacuum. The PAW files are Ta_pv, N_GW, In_d, C and H. Each energy is the difference of two self-consistent total energies, with and without the hole (ΔSCF). The hole is spherical and has no spin, and the rest of the core is frozen. The runs have no spin. The electron goes to the Fermi level. Our own classical correction, for a charge and its mirror image with the calculated dipole, takes out the repulsion of the hole's periodic images. Charges are Bader's, from critic2, and count the hole's own. They're only a rough guide to a shift, since a hole makes its atom's basin swell, and the border between two atoms of one element moves easily. So a species' gain of Bader electrons overstates what the hole draws from the slab, most of all where its atom is bonded to the surface. A bond here is a distance within about 0.4 Å of the sum of two covalent radii.", "scale": "The calculation gives only differences, so each functional is made to match one measured line of each element, which no shift depends on: In 3d5/2 at 443.9 eV from the Fermi level in indium (as given by the X-Ray Data Booklet); C 1s at 290.84 eV in CH4 gas (as given by Wang and Chong, 2025); Ta 4f7/2 at 21.6 eV from the Fermi level in tantalum (as given by the X-Ray Data Booklet); N 1s at 405.52 eV in NH3 gas (as given by Jana and Herbert, 2023).", "known_errors": "Our lab check was on faces of metals, clean and with atoms or small molecules. r²SCAN missed 19 measured shifts of the substrate's own top atoms by 0.07 eV on average, or 20% of their mean size (RPBE by 0.06 eV and PBEsol by 0.06 eV), and by 0.1 at most, and had the right sign in 15 of the 15 of 0.2 eV or more. It missed 34 binding energies by 0.20 eV on average, or 0.05% (RPBE by 0.26 eV and PBEsol by 0.27 eV), and by 0.7 at most. In a change of those from one species or surface to another it missed by 0.29 eV, or 23% of the changes' mean size. That met our own marks. It had no case like this one, with such a species on this sort of substrate, so these values' errors may be larger. The scale of In and Ta is set in a metallic crystal, and carries over to other materials less well. On such scales r²SCAN's binding energies of gases were off from measurements by -0.1 to +0.1 eV for Sn, -1.2 to -0.3 eV for Ti, -1.1 to -0.3 eV for Cr, +0.3 to +0.4 eV for Fe and +0.2 to +0.9 eV for Co (at most 0.3%), and no other element was tested. A distance between such a line and another element's has that error too, and shifts between like compounds should be surer. On the molecules by which we chose the PAW files, r²SCAN's shifts differed on average from those of all-electron PySCF, whose whole core relaxes, by 0.04 eV for In (2%; 3 molecules; 0.08 eV in the final-state part alone), 0.05 eV for C (1%; 10 molecules; 0.03 eV in the final-state part alone), 0.19 eV for Ta (6%; 3 molecules; 0.07 eV in the final-state part alone) and 0.04 eV for N (1%; 8 molecules; 0.02 eV in the final-state part alone). In tests on Al, Cu or Ru, a line moved by 0.02 eV on average and 0.07 at most with the holes twice as far apart, at the same coverage (6 holes, in PBEsol); by 0.01 eV on average and 0.02 at most with a finer k-mesh (6 holes, in PBEsol); by 0.04 eV on average and 0.14 at most with a cutoff of 600 eV and exact projectors (6 holes, in r²SCAN). At the top of a tall species the holes' distance moved one by 0.11 eV. No thicker slab of a metal was tested. No shift of a surface species from a free molecule was checked against measurements, and such a one also has the error of the face's vacuum level. The lines are for this coverage, and include the field of the species in the other cells. In three PBEsol tests outside metals, a quarter of the coverage moved a line by 0.14 to 0.37 eV, or 14 to 27% of the species' change to the vacuum level. A line also depends on its structure: bonds 0.02 Å shorter moved one molecule's Hf 4f by 0.22 eV.", "substrate": {"about": "Its own lines are of a hole in a supercell of 128 atoms of the bulk crystal, at the slab's calculated lattice. The scales' crystals have lattices of their own, so even a pure metal's line can differ a little from the one that sets its scale.", "doubt": "Ta's levels in the clean slab's middle lie 0.8 eV higher than the bulk's, from the Fermi level in r²SCAN. So the slab is probably too thin, or too distorted, and its lines and shifts may be off by as much.", "binding_energy_eV": {"Ta 4f7/2": {"r²SCAN": 24.02, "RPBE": 23.92, "PBEsol": 23.89}, "N 1s": {"r²SCAN": 398.42, "RPBE": 398.45, "PBEsol": 398.64}}, "clean_face's_work_function_eV": {"r²SCAN": 3.28, "RPBE": 3.18, "PBEsol": 3.49}, "work_function_with_the_species_in_r²SCAN_eV": 3.29}, "lines": [{"line": "In 3d5/2", "atom": "In1", "which_is": "In in CH3In, bonded to C, and to Ta of the surface", "atoms_like_it_with_itself": 1, "bond_lengths_ang": {"C": [2.16], "surface Ta": [2.83]}, "height_over_the_clean_face's_outermost_heavy_atom_ang": 2.2, "binding_energy_eV": {"r²SCAN": 445.14, "RPBE": 445.06, "PBEsol": 445.0}, "shifts": [{"from": "free InMe3's In bonded to 3 C", "eV": {"r²SCAN": -2.08, "RPBE": -2.16, "PBEsol": -2.01}, "initial-state_part_in_r²SCAN_eV": 0.77, "final-state_part_in_r²SCAN_eV": -2.85}], "in_r²SCAN": {"bader_charge_without_and_with_the_hole_e": [0.65, 0.62], "species'_gain_of_bader_electrons_with_the_hole": 1.0, "correction_for_the_hole's_images_already_included_eV": 0.0}}, {"line": "C 1s", "atom": "C2", "which_is": "C in CH3, bonded to 3 H, and to Ta of the surface", "atoms_like_it_with_itself": 2, "bond_lengths_ang": {"H": [1.1, 1.1, 1.1], "surface Ta": [2.23]}, "height_over_the_clean_face's_outermost_heavy_atom_ang": 1.7, "binding_energy_eV": {"r²SCAN": 283.73, "RPBE": 283.73, "PBEsol": 283.7}, "shifts": [{"from": "free InMe3's C bonded to 3 H and In", "eV": {"r²SCAN": -2.34, "RPBE": -2.42, "PBEsol": -2.29}, "initial-state_part_in_r²SCAN_eV": -0.24, "final-state_part_in_r²SCAN_eV": -2.1}], "in_r²SCAN": {"bader_charge_without_and_with_the_hole_e": [-0.43, -1.22], "species'_gain_of_bader_electrons_with_the_hole": 0.58, "range_of_the_like_atoms'_initial-state_shifts_from_this_one_eV": [0.0, 0.1], "correction_for_the_hole's_images_already_included_eV": -0.01}}, {"line": "C 1s", "atom": "C3", "which_is": "C in CH3In, bonded to 3 H and In", "atoms_like_it_with_itself": 1, "bond_lengths_ang": {"H": [1.09, 1.09, 1.09], "In": [2.16]}, "height_over_the_clean_face's_outermost_heavy_atom_ang": 4.3, "doubt": "With a hole in every cell the work function is under 2 eV, so the species probably draws too many electrons. In one such test, putting the holes twice as far apart cut those by 30%, and the line by 0.11 eV. The hole draws much of an electron from the slab, although it lies over 4 Å above the surface. That state may be weak in a spectrum, whose main line would then lie higher.", "binding_energy_eV": {"r²SCAN": 284.52, "RPBE": 284.52, "PBEsol": 284.5}, "shifts": [{"from": "free InMe3's C bonded to 3 H and In", "eV": {"r²SCAN": -1.55, "RPBE": -1.63, "PBEsol": -1.48}, "initial-state_part_in_r²SCAN_eV": 0.27, "final-state_part_in_r²SCAN_eV": -1.82}], "in_r²SCAN": {"bader_charge_without_and_with_the_hole_e": [-0.45, -1.22], "species'_gain_of_bader_electrons_with_the_hole": 0.71, "correction_for_the_hole's_images_already_included_eV": -0.12}}, {"line": "Ta 4f7/2", "atom": "Ta4", "which_is": "surface Ta bonded to 5 N, and to C of the species", "atoms_like_it_with_itself": 2, "bond_lengths_ang": {"N": [2.17, 2.22, 2.23, 2.24, 2.34], "species C": [2.23]}, "height_over_the_clean_face's_outermost_heavy_atom_ang": -0.5, "binding_energy_eV": {"r²SCAN": 23.85, "RPBE": 23.67, "PBEsol": 23.63}, "shifts": [{"from": "the substrate's own line", "eV": {"r²SCAN": -0.17, "RPBE": -0.24, "PBEsol": -0.27}, "initial-state_part_in_r²SCAN_eV": -0.26, "final-state_part_in_r²SCAN_eV": 0.09}], "in_r²SCAN": {"bader_charge_without_and_with_the_hole_e": [2.03, 1.5], "correction_for_the_hole's_images_already_included_eV": 0.0}}, {"line": "Ta 4f7/2", "atom": "Ta5", "which_is": "surface Ta bonded to 5 N, and to In of the species", "atoms_like_it_with_itself": 1, "bond_lengths_ang": {"N": [2.18, 2.19, 2.25, 2.26, 2.32], "species In": [2.83]}, "height_over_the_clean_face's_outermost_heavy_atom_ang": -0.6, "binding_energy_eV": {"r²SCAN": 23.77, "RPBE": 23.63, "PBEsol": 23.61}, "shifts": [{"from": "the substrate's own line", "eV": {"r²SCAN": -0.25, "RPBE": -0.28, "PBEsol": -0.28}, "initial-state_part_in_r²SCAN_eV": -0.32, "final-state_part_in_r²SCAN_eV": 0.07}], "in_r²SCAN": {"bader_charge_without_and_with_the_hole_e": [1.75, 1.21], "correction_for_the_hole's_images_already_included_eV": 0.0}}], "agreement_of_the_functionals": {"shifts_whose_sign_they_agree_on": 5, "shifts_whose_sign_they_disagree_on": 0, "their_mean_span": "0.11 eV, or 9% of the shifts' mean size"}, "clean_face's_top_atoms'_binding_energies_in_r²SCAN_eV": ["Ta bonded to 5 N, 0.7 Å deep: 23.85"], "structure": {"about": "In Å, with z along the outward normal. The atoms with lines are numbered, and the rest of the species and the slab's nearest atoms follow.", "cell_ang": [[12.409, 0.0, 0.0], [0.0, 12.409, 0.0], [0.0, 0.0, 20.0]], "atoms": ["In1 0.00 0.00 0.00", "C2 -0.13 3.04 -0.50", "C3 0.15 0.28 2.14", "Ta4 -0.24 2.91 -2.72", "Ta5 -0.27 -0.24 -2.80", "H 0.80 2.60 -0.10", "H -0.98 2.57 0.01", "H -0.12 4.08 -0.15", "C 2.93 -0.12 -0.48", "H 2.48 0.80 -0.08", "H 3.94 -0.15 -0.05", "H 2.42 -1.00 -0.06", "H 0.89 1.05 2.35", "H -0.81 0.60 2.55", "H 0.45 -0.65 2.63", "N -1.72 1.35 -2.49", "N -1.81 -1.78 -2.57", "N -1.81 4.48 -2.57", "Ta 2.99 -0.21 -2.71", "N 1.39 1.39 -2.76", "N 1.36 4.49 -2.74", "N 1.35 -1.80 -2.75", "N -0.22 -0.01 -5.05", "N -0.21 2.70 -5.05", "Ta -1.59 -1.76 -4.88", "N 4.43 -1.80 -2.42", "Ta 1.17 -1.71 -4.94", "Ta -1.59 4.44 -4.89", "Ta -3.24 -0.11 -2.89", "Ta -3.23 2.82 -2.89", "Ta 1.13 4.42 -4.94", "Ta -1.86 1.35 -4.81", "N 4.51 1.37 -2.58", "Ta -0.31 -3.40 -2.88", "Ta -0.31 6.09 -2.88", "Ta 1.52 1.32 -4.93", "Ta 3.03 2.98 -2.89", "Ta 5.92 -0.30 -2.88"]}, "run_times": ["the ground state of a slab in VASP, in PBEsol and then RPBE and then r²SCAN (109 atoms): 2,821 s on 16 vCPUs (AMD EPYC).", "a core hole of a slab in VASP, in PBEsol and then RPBE and then r²SCAN, 5 runs (109 atoms): 2,168 to 4,188 s each on 16 vCPUs (AMD EPYC, Intel Xeon)."]}